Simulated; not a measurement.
{"formula": "CaThRh4", "space_group": "F-43m", "property": "plasma frequency and Fermi velocity", "method": {"name": "r²SCAN", "program": "The DFT code and BoltzTraP2 26.3.1", "known_error": "In our tests on 28 metals, its plasma frequencies missed the measured ones by 13% in the median and were mostly too high, most of all in the magnets Fe and FeSn, at 1.7 and 2.6 times the measured."}, "notes": ["BoltzTraP2 interpolated the bands from 72 irreducible k-points. The sums over the Fermi surface are at 300 K, without spin–orbit coupling. The plasma frequency is Drude's, unscreened. All electrons are taken to have one mean free path λ, which isn't calculated. Correlations that make electrons heavier are left out."], "structure": {"cell": {"a": 7.558}, "sites": [["Ca", "4a", 0, 0, 0], ["Th", "4c", 0.25, 0.25, 0.25], ["Rh", "16e", 0.6254, 0.6254, 0.6254]], "relaxed_in": "r²SCAN", "starting_structure": "a calculated one from the Open Quantum Materials Database"}, "values": {"plasma_frequency_eV": 2.87, "rms_fermi_velocity_1e5_m_per_s": 3.29, "resistivity_times_mean_free_path_1e-16_ohm_m2": 21.5}, "ground_state": {"method": "r²SCAN", "program": "dft", "energy_above_hull_meV_per_atom": 0, "magnetic_order": "none"}, "notes_on_the_results": {"notes": ["On their own k-mesh, these sums have 0.52 states per eV and atom at the Fermi level."]}, "run_times": {"this_property": ["r²SCAN single point with band energies, 3 runs (6 atoms, 432 k-points): from 13 s (bands at 35 k-points) to 55 s (bands at 320 k-points) on 4 vCPUs (Intel Xeon), summing to 83 s.", "BoltzTraP2, band interpolation and Boltzmann transport, 2 runs (6 atoms, 5 bands): 9 s (72 irreducible k-points) and 10 s (35 irreducible k-points) on 4 vCPUs (AMD EPYC).", "Together these used 6.8 vCPU-minutes."]}}